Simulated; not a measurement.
{"formula": "SrAgP", "space_group": "P6_3/mmc", "property": "point defect", "of": {"defect": "Si on P's site"}, "method": {"name": "HSE06 supercell at one k-point, with the atoms held where r²SCAN left them after a search in PBEsol, and corrected for its size", "program": "VASP 6.6.1, with our DFT code for the band gap and the permittivities, and pydefect 0.10.1 for the correction", "known_error": "Only two deep acceptors' levels were checked, which were 0.06 and 0.13 eV deeper than measured."}, "notes": ["Charges from +1 to −1 were calculated, in a supercell of 48 atoms whose images lie 11.3 Å apart. There, at one mean-value k-point, away from Γ, VASP relaxed nine defect structures with PBEsol, and then, with r²SCAN, the best at each charge that the defect held. A relaxation stops, often at its first step in the second functional, once it is predicted to gain under 4 meV more in the first or 8 meV in the second, and that gain is counted. One that runs out of steps may have up to 50 meV left. The size correction (after Kumagai and Oba) uses a static permittivity of 20 to 24 by axis.", "Only the nearest neighbours are listed, so longer bonds may be left out.", "A shallow level's depth isn't the hybrid's own, since the model takes its mass and permittivity from the study in r²SCAN."], "structure": {"cell": {"a": 4.407, "c": 8.321}, "sites": [["Sr", "2a", 0, 0, 0], ["Ag", "2c", "1/3", "2/3", 0.25], ["P", "2d", "1/3", "2/3", 0.75]], "relaxed_in": "r²SCAN", "starting_structure": "a measured one from the Crystallography Open Database"}, "values": {"host_band_gap_eV": 0.89, "stable_charges": [0, -1], "transition_levels": [{"charges": "0/-1", "above_valence_band_eV": 0.0, "below_conduction_band_eV": 0.89, "kind": "shallow acceptor"}]}, "ground_state": {"method": "r²SCAN", "program": "our DFT code", "energy_above_hull_meV_per_atom": 0, "magnetic_order": "none"}, "notes_on_the_results": {"notes": ["VASP then ran HSE06 on two of the defect's structures and on the perfect cell, with the atoms held. Those are the states that were stable in r²SCAN or might become so, and the hybrid hasn't tested any other charge. The valence-band top is the perfect cell's highest level, moved by r²SCAN's step from its k-point to the true top, and the gap of 0.9 eV is HSE06's by our DFT code.", "As the Fermi level rises through the gap, the defect's charge goes from 0 to −1. (0/−1) is shallow: no deeper state of its hole was found, and a hydrogen-like model with a calculated band mass of 0.2 free-electron masses binds it by under 0.01 eV. No positive state was found to be stable in the gap.", "Counting from the valence-band top, the study from r²SCAN's energies, in the same gap, has (0/−1) shallow, under 0.01 eV from the valence-band top by a hydrogen-like model.", "At a charge of −1, it has 3 Ag at 2.52 Å and 6 Sr at 3.28 Å, where P had 3 Ag at 2.54 Å and 6 Sr at 3.29 Å.", "The remaining notes are on the crystal's structure and ground state.", "At its size, the gap in r²SCAN is typically 20 to 40% too narrow, by our tests, and can be under half the real one."]}, "run_times": {"this_property": ["Our DFT code, r²SCAN single point (6 atoms, 75 k-points): 5 s on 4 vCPUs (AMD EPYC).", "Our DFT code, HSE06 single point with band energies (6 atoms, 144 k-points, bands at 1 k-point): 20 s on 16 vCPUs (AMD EPYC).", "Our DFT code, r²SCAN single point with band energies (6 atoms, 196 k-points, bands at 4 k-points): 8 s on 4 vCPUs (AMD EPYC).", "Our DFT code, r²SCAN DFPT Γ-point phonons, permittivity and Born charges with their ground state (6 atoms, 405 k-points, further k-points of its own for the field's response): 49 s on 16 vCPUs (AMD EPYC).", "pydefect, finite-size charge corrections, 10 runs: 2 to 3 s each on 4 vCPUs, summing to 24 s.", "Its runs, timed or not, include those on the perfect crystal, and the semilocal search for the defect's structures."]}}